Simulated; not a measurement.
{"formula": "YbCd", "space_group": "Pm-3m", "property": "orbital make-up of the electronic states", "method": {"name": "r²SCAN, with Löwdin's projections of the states", "program": "our DFT code", "known_error": "In our tests on 61 crystals, our DFT code and VASP agreed within 0.05 eV on a centre and 1 point on a share nine times in ten, but another choice of orbitals often changes a share by 10 to 60% of itself, and typically moves a centre by 0.1 eV, or by 0.3 for an early metal's d and 0.7 for a metal's p."}, "notes": ["Our DFT code projects the states on free atoms' orbitals, made orthogonal by Löwdin's method, and our own script averages over energy, so counts and shares are approximate.", "A shell's centre is the mean energy of the middle 80% of its filled states, over all its element's atoms, and its marks are the means around their 10% and 90% points. Its count includes its share of the bonds, so a formally empty shell has one too.", "In our tests against measurement (in arXiv:1505.05245 and arXiv:2007.11150), r²SCAN put the d states of Zn and Cd 1.6 to 3.2 eV too high.", "Energies are from the Fermi level, and states are counted down to −12 eV, or −17 for Yb 5d and Cd 4d. A shell may have gaps between its marks, so its centre is a mean and needn't be a level. Weight in a distant band can pull a mark far out, and the centre too.", "Densities of states are of both spins, and are converged to about 5%, except beside narrow peaks and in dips. Those at the Fermi level are averaged over about 0.1 eV, so beside a steep edge they take in its tail.", "The rest of the states lies in shells that aren't named, such as most elements' outer s, or in no orbital, as between the atoms. Most metals' empty p shells aren't projected on, so their neighbours' counts and shares take in part of that weight.", "The d shell of Yb is wide enough to take in part of the neighbours' states, so its weight in the filled states and at the Fermi level can be too high.", "These states are calculated without spin–orbit coupling, which would split Yb 4f.", "The remaining notes are on the crystal's structure and ground state.", "r²SCAN binds trivalent Yb too weakly, by about 0.6 eV for each Yb atom beyond its usual error, and divalent YbCl₂ by 0.4, in our tests against measurement. It also puts Yb's filled 4f levels too high, which narrows the gap of a compound of divalent Yb or closes it."], "caution": "The crystal's structure or ground state is in some doubt; see the notes after the results.", "values": {"filled_shells": {"Yb 5d": {"electrons_per_atom": 2.2, "centre_eV": -2.04, "lower_mark_eV": -5.3, "upper_mark_eV": -0.3}, "Yb 4f": {"electrons_per_atom": 13.8, "centre_eV": -0.34, "lower_mark_eV": -0.4, "upper_mark_eV": -0.3}, "Cd 4d": {"electrons_per_atom": 9.9, "centre_eV": -9.01, "lower_mark_eV": -9.1, "upper_mark_eV": -8.8}}, "states_at_the_fermi_level_per_eV_per_atom": 1.05, "mean_states_per_eV_per_atom_in_ranges_from_the_fermi_level": {"−1.5 to 0 eV": 5.14, "−0.3 to 0 eV": 5.84, "0 to 0.3 eV": 0.78, "0 to 1.5 eV": 0.6}, "shares_at_the_fermi_level_percent": {"Yb 4f": 47, "Yb 5d": 34, "the rest": 18}, "states_at_the_fermi_level_per_eV_per_atom_of_its_element": {"Yb 5d": 0.71, "Yb 4f": 0.99, "Cd 4d": 0.008}}, "structure": {"cell": {"a": 3.743}, "sites": [["Yb", "1a", 0, 0, 0], ["Cd", "1b", 0.5, 0.5, 0.5]], "relaxed_in": "r²SCAN", "starting_structure": "a calculated one from the Materials Project"}, "ground_state": {"method": "r²SCAN", "program": "our DFT code", "energy_above_hull_meV_per_atom": 0, "magnetic_order": "none"}, "notes_on_the_results": {"notes": ["Within 1.5 eV of the Fermi level the density of states, per eV and atom and averaged over about 0.1 eV, is highest (30.29) at −0.35 eV. It stays above half of that from −0.42 to −0.23 eV. Within 1.5 eV of the Fermi level it is lowest (0.35) at the lower end of that range.", "The remaining notes are on the crystal's structure and ground state.", "Spin–orbit coupling takes the ground state's density of states at the Fermi level from 1.05 to 2.10 per eV per atom. So large a change may come from a sharp peak, and is then unreliable."]}, "run_times": {"this_property": ["Our DFT code, r²SCAN single point with density of states (2 atoms, 10×10×10 k-mesh, 18×18×18 k-mesh for the density of states): 8 s on 4 vCPUs (AMD EPYC)."]}}